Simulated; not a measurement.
{"formula": "BaGa2SiS6", "space_group": "P1", "property": "infrared spectrum", "method": {"name": "r²SCAN, from the harmonic vibrations at Γ and the Born charges", "program": "dft", "known_error": "In our tests of r²SCAN on 200 measured infrared and Raman lines of 41 crystals, half of the frequencies were within 1.6% and nine in ten within 7%, soft ones worst, but no intensity was compared with a measurement."}, "notes": ["By symmetry, the optical modes are 27A, seen in both Raman and infrared spectra.", "Only a few kinds of bond are examined in naming a mode's motion, so it may also stretch others.", "The lines are at their harmonic, transverse frequencies. Stability away from Γ wasn't calculated. Intensities are areas, averaged over directions and for a mole of the formula as it's written. A relative one has the largest as 100. Only the main shares of the kinetic energy are given.", "The remaining notes are on the crystal's structure and ground state.", "The gap in r²SCAN is typically 20 to 30% too narrow, by our tests."], "caution": "Some of these results are doubtful; see the notes after them.", "values": {"infrared_active_lines": 27, "strongest_line_cm-1": 526, "its_intensity_km_per_mol": 543, "total_intensity_km_per_mol": 3591, "highest_polar_longitudinal_frequency_cm-1": 556, "lines": [{"frequency_cm-1": 58, "symmetry": "A", "relative_intensity": 15, "raman_active": true, "kinetic_energy": "Ba 72%, S 15%"}, {"frequency_cm-1": 58, "symmetry": "A", "relative_intensity": 12, "raman_active": true, "kinetic_energy": "Ba 71%"}, {"frequency_cm-1": 66, "symmetry": "A", "relative_intensity": 13, "raman_active": true, "kinetic_energy": "Ba 69%, Ga 17%"}, {"frequency_cm-1": 107, "symmetry": "A", "relative_intensity": 2, "raman_active": true, "kinetic_energy": "Ga 48%, S 47%"}, {"frequency_cm-1": 113, "symmetry": "A", "relative_intensity": 2, "raman_active": true, "kinetic_energy": "Ga 49%, S 49%"}, {"frequency_cm-1": 128, "symmetry": "A", "relative_intensity": 0, "raman_active": true, "kinetic_energy": "S 80%, Ga 16%"}, {"frequency_cm-1": 131, "symmetry": "A", "relative_intensity": 11, "raman_active": true, "kinetic_energy": "S 63%, Ga 27%"}, {"frequency_cm-1": 139, "symmetry": "A", "relative_intensity": 4, "raman_active": true, "kinetic_energy": "S 89%"}, {"frequency_cm-1": 148, "symmetry": "A", "relative_intensity": 2, "raman_active": true, "kinetic_energy": "S 91%"}, {"frequency_cm-1": 161, "symmetry": "A", "relative_intensity": 21, "raman_active": true, "kinetic_energy": "S 63%, Ga 36%"}, {"frequency_cm-1": 166, "symmetry": "A", "relative_intensity": 11, "raman_active": true, "kinetic_energy": "Ga 53%, S 46%"}, {"frequency_cm-1": 179, "symmetry": "A", "relative_intensity": 22, "raman_active": true, "kinetic_energy": "S 63%, Ga 31%"}, {"frequency_cm-1": 193, "symmetry": "A", "relative_intensity": 18, "raman_active": true, "kinetic_energy": "S 64%, Ga 24%"}, {"frequency_cm-1": 222, "symmetry": "A", "relative_intensity": 1, "raman_active": true, "kinetic_energy": "S 70%, Si 19%"}, {"frequency_cm-1": 225, "symmetry": "A", "relative_intensity": 6, "raman_active": true, "kinetic_energy": "S 71%, Si 21%"}, {"frequency_cm-1": 309, "symmetry": "A", "relative_intensity": 8, "raman_active": true, "kinetic_energy": "S 90%", "motion": "stretches Ga–S"}, {"frequency_cm-1": 321, "symmetry": "A", "relative_intensity": 47, "raman_active": true, "kinetic_energy": "S 77%, Ga 23%", "motion": "stretches Ga–S"}, {"frequency_cm-1": 332, "symmetry": "A", "relative_intensity": 15, "raman_active": true, "kinetic_energy": "S 87%", "motion": "stretches Ga–S"}, {"frequency_cm-1": 333, "symmetry": "A", "relative_intensity": 59, "raman_active": true, "kinetic_energy": "S 71%, Ga 27%", "motion": "stretches Ga–S"}, {"frequency_cm-1": 345, "symmetry": "A", "relative_intensity": 42, "raman_active": true, "kinetic_energy": "S 82%, Ga 16%", "motion": "stretches Ga–S"}, {"frequency_cm-1": 362, "symmetry": "A", "relative_intensity": 22, "raman_active": true, "kinetic_energy": "S 67%, Ga 32%", "motion": "stretches Ga–S"}, {"frequency_cm-1": 372, "symmetry": "A", "relative_intensity": 31, "raman_active": true, "kinetic_energy": "S 82%, Ga 18%", "motion": "stretches Ga–S"}, {"frequency_cm-1": 376, "symmetry": "A", "relative_intensity": 40, "raman_active": true, "kinetic_energy": "S 82%, Ga 18%", "motion": "stretches Ga–S"}, {"frequency_cm-1": 403, "symmetry": "A", "relative_intensity": 6, "raman_active": true, "kinetic_energy": "S 97%"}, {"frequency_cm-1": 502, "symmetry": "A", "relative_intensity": 84, "raman_active": true, "kinetic_energy": "Si 61%, S 38%", "motion": "stretches Si–S"}, {"frequency_cm-1": 526, "symmetry": "A", "relative_intensity": 100, "raman_active": true, "kinetic_energy": "Si 64%, S 36%", "motion": "stretches Si–S"}, {"frequency_cm-1": 539, "symmetry": "A", "relative_intensity": 67, "raman_active": true, "kinetic_energy": "Si 63%, S 36%", "motion": "stretches Si–S"}]}, "structure": {"cell": {"a": 6.167, "b": 6.251, "c": 6.412, "alpha": 99.25, "beta": 104.03, "gamma": 98.06}, "sites": [["Ba", "1a", 0, 0, 0], ["Ga", "1a", 0.5269, 0.3882, 0.8246], ["Ga", "1a", 0.7881, 0.527, 0.418], ["Si", "1a", 0.3709, 0.8157, 0.5566], ["S", "1a", 0.1132, 0.5954, 0.2998], ["S", "1a", 0.2443, 0.1177, 0.5805], ["S", "1a", 0.4237, 0.7284, 0.8695], ["S", "1a", 0.5669, 0.2587, 0.1388], ["S", "1a", 0.6794, 0.8636, 0.4655], ["S", "1a", 0.8668, 0.4395, 0.7527]], "relaxed_in": "r²SCAN", "starting_structure": "a calculated one from the Materials Project"}, "ground_state": {"method": "r²SCAN", "program": "dft", "energy_above_hull_meV_per_atom": 0, "magnetic_order": "none"}, "notes_on_the_results": {"notes": ["The second strongest line, at 502 cm⁻¹, is 84% as strong as the strongest, so a small error could make them change places.", "The Born charges, as means over directions and each element's atoms, are 2.98 for Ba, 2.58 for Ga, 2.75 for Si and −1.82 for S. A line's dipole needn't follow from the mean Born charges, since their principal values run from −2.74 to −1.25 for S."]}, "run_times": {"this_property": ["r²SCAN DFPT Γ-point phonons, permittivity and Born charges with their ground state (10 atoms, 48 k-points, further k-points of its own for the field's response): 99 s on 4 vCPUs (Intel Xeon 6975P-C)."]}}